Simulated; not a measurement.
{"formula": "Sc2GeI2", "space_group": "R-3m", "property": "spin–orbit splittings at the band edges", "method": {"name": "r²SCAN with spin–orbit coupling", "program": "dft", "known_error": "In our tests on 11 semiconductors with no atom heavier than tellurium, r²SCAN's split-off energies were typically 5% under the measured ones (in Carrier and Wei, arXiv:cond-mat/0403409), while its gaps are usually too narrow, and its spin splittings have had only one test against measurement (Sakano et al., arXiv:1205.3005)."}, "notes": ["The bands, and so the gap, were made self-consistent with spin–orbit coupling, with no atom moved.", "The remaining notes are on the crystal's structure and ground state.", "With spin–orbit coupling a gap in r²SCAN+rVV10 is usually too narrow, so it needn't be nearer the real one than the gap without."], "caution": "The crystal's structure or ground state is in some doubt; see the notes after the results.", "values": {"r²SCAN_gap_without_the_coupling_eV": 0.17, "r²SCAN_gap_with_the_coupling_eV": 0.0}, "structure": {"cell": {"a": 3.996, "c": 30.61}, "sites": [["Sc", "6c", 0, 0, 0.3807], ["Ge", "3a", 0, 0, 0], ["I", "6c", 0, 0, 0.2239]], "relaxed_in": "r²SCAN+rVV10", "starting_structure": "a calculated one, made by putting other elements into a structure from the Materials Project or the Crystallography Open Database and relaxing it with the learned potential PET-OMat"}, "ground_state": {"method": "r²SCAN+rVV10", "program": "dft", "energy_above_hull_meV_per_atom": 0, "magnetic_order": "none"}, "notes_on_the_results": {"notes": ["With the coupling any gap is under 0.05 eV in this functional, so there are no band edges to tell of.", "HSE06 with the coupling keeps a gap, of 0.26 eV.", "The remaining notes are on the crystal's structure and ground state.", "In r²SCAN+rVV10, a gap as narrow as this crystal's is often half the real one, or less.", "Spin–orbit coupling takes the ground state's density of states at the Fermi level from 0.00 to 0.03 per eV per atom."]}, "run_times": {"this_property": ["r²SCAN single point, 2 runs (5 atoms): 6 s (100 k-points) and 9 s (338 k-points) on 4 vCPUs (Intel Xeon).", "r²SCAN single point with band energies, 2 runs (5 atoms, 169 k-points): 7 s (bands at 8 k-points) and 13 s (bands at 89 k-points) on 4 vCPUs (Intel Xeon).", "r²SCAN+SOC single point with band energies (5 atoms, 98 k-points, with a search for the band edges over many further k-points): 6 s on 16 vCPUs (Intel Xeon).", "Together these used 3.9 vCPU-minutes."]}}